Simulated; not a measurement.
{"formula": "PrGeBO5", "space_group": "P3_1", "property": "lattice thermal conductivity", "of": {"temperature_K": 600}, "method": {"name": "the phonons' Boltzmann equation with three-phonon, four-phonon and isotope scattering, and wave-like tunnelling between branches, on forces from r²SCAN", "program": "Our DFT code, phono3py 4.13 and FourPhonon 1.3, with our own scripts for the force constants", "known_error": "In our test of r²SCAN near 300 K on 7 crystals with such strongly damped phonons, it was typically a factor of 1.4 from the measured value, and mostly too low."}, "notes": ["The crystal is taken as perfectly ordered, and any mixing of its elements on one kind of site, as in a solid solution, would usually lower the conductivity, and greatly if their masses differ widely.", "The conductivity is a mean over directions, for the perfect lattice as it is at 0 K, whether or not that survives to this temperature.", "The force constants were fitted to the forces in 92 randomly displaced supercells, with Born charges found by perturbation theory in our DFT code with r²SCAN.", "The strongest bonds set the cubic forces' share, which says little of a loosely held atom.", "The carriers' medians are weighted by the heat that each mode carries, and that of the free path needn't be the product of the other two. These medians follow whichever modes still carry the heat, so more scattering can raise them.", "Branches are counted from the lowest at each wavevector.", "The phonons' mesh has 343 wavevectors, and a listed mode's share of the heat is that of all its equivalent wavevectors together. The modes nearest Γ also stand for the longer waves that the mesh misses, so their shares, and those of the lowest frequencies, depend on the mesh.", "Tunnelling between branches is in the conductivity, and is left out of the shares of the heat and of the medians.", "The 4f levels of Pr, which scatter phonons and hold heat in a real crystal, are left out.", "An element's sites are numbered in the order in which the structure lists them.", "Wavevectors q are in the reciprocal axes of the conventional cell.", "Our tests of these vibrations against measurement had no crystal with a partly filled 4f shell in the core.", "The remaining notes are on the crystal's structure and ground state.", "Pr is calculated as trivalent, with its 4f electrons held in the core, so their moment and levels are left out. Its PAW file is pslibrary's, regenerated with an added f projector that was set by agreement with VASP.", "Pr's filled 4f level can really lie above the anions' bands, and narrow the gap greatly.", "The gap in r²SCAN is usually too narrow, unless a real 4f level lies inside it."], "caution": "Some of these results are doubtful; see the notes after them.", "structure": {"cell": {"a": 6.983, "c": 6.802}, "sites": [["Pr", "3a", 0.0021, 0.4156, 0], ["Ge", "3a", 0.4226, 0.0066, 0.1673], ["B", "3a", 0.0163, 0.8996, 0.9697], ["O", "3a", 0.02, 0.0646, 0.1019], ["O", "3a", 0.138, 0.6126, 0.6762], ["O", "3a", 0.1564, 0.3508, 0.3439], ["O", "3a", 0.3259, 0.1411, 0.3278], ["O", "3a", 0.5474, 0.3892, 0.6535]], "relaxed_in": "r²SCAN", "starting_structure": "a calculated one from the Materials Project"}, "values": {"conductivity_W_per_m_K": 2.3, "conductivity_by_axis_W_per_m_K": {"a": 1.8, "b": 1.8, "c": 3.3}, "isotopically_pure_conductivity_W_per_m_K": 2.3, "conductivity_in_100_nm_grains_W_per_m_K": 2.0, "conductivity_by_axis_within_one_100_nm_grain_W_per_m_K": {"a": 1.5, "b": 1.5, "c": 3.0}, "frequency_below_which_heat_is_carried_in_100_nm_grains_cm-1": {"50%": 67, "90%": 607}, "percent_of_heat_by_the_lowest_three_branches_in_100_nm_grains": 58, "lattice_thermal_diffusivity_mm2_per_s": 0.75, "isochoric_heat_capacity_MJ_per_m3_K": 3.02, "heat_carriers": {"median_free_path_nm": 12, "median_speed_km_per_s": 3.2, "median_lifetime_ps": 3.9, "percent_of_heat_capacity_that_carries_half_the_heat": 0.52}, "frequency_below_which_heat_is_carried_cm-1": {"50%": 61, "90%": 565}, "percent_of_heat_by_frequency_cm-1": {"0 to 100": 68, "100 to 200": 10, "200 to 300": 5, "300 to 400": 2, "400 to 500": 3, "500 to 600": 3, "600 to 700": 5, "over 700": 3}, "percent_of_heat_by_branch": {"1": 26, "2": 24, "3": 16, "4": 1, "5": 1, "6": 1, "7 to 72": 30}, "modes_that_carry_the_most_heat": [{"branch": 1, "at": "q = (1/7, 0, 0)", "equivalent_wavevectors": 6, "frequency_cm-1": 28, "speed_km_per_s": 3.4, "lifetime_ps": 21, "percent_of_heat": 7.3}, {"branch": 3, "at": "q = (1/7, 0, 0)", "equivalent_wavevectors": 6, "frequency_cm-1": 50, "speed_km_per_s": 5.8, "lifetime_ps": 5.5, "percent_of_heat": 5.6}, {"branch": 2, "at": "q = (1/7, 0, 0)", "equivalent_wavevectors": 6, "frequency_cm-1": 28, "speed_km_per_s": 3.5, "lifetime_ps": 14, "percent_of_heat": 5.2}, {"branch": 1, "at": "q = (0, 1/7, 1/7)", "equivalent_wavevectors": 6, "frequency_cm-1": 35, "speed_km_per_s": 3.2, "lifetime_ps": 13, "percent_of_heat": 3.6}, {"branch": 3, "at": "q = (1/7, 0, 1/7)", "equivalent_wavevectors": 6, "frequency_cm-1": 67, "speed_km_per_s": 5.7, "lifetime_ps": 4.2, "percent_of_heat": 3.6}, {"branch": 2, "at": "q = (0, 0, 1/7)", "equivalent_wavevectors": 2, "frequency_cm-1": 26, "speed_km_per_s": 3.2, "lifetime_ps": 31, "percent_of_heat": 3.3}, {"branch": 3, "at": "q = (0, 0, 1/7)", "equivalent_wavevectors": 2, "frequency_cm-1": 50, "speed_km_per_s": 6.8, "lifetime_ps": 5.4, "percent_of_heat": 2.5}, {"branch": 2, "at": "q = (0, 1/7, 1/7)", "equivalent_wavevectors": 6, "frequency_cm-1": 40, "speed_km_per_s": 3.5, "lifetime_ps": 7.5, "percent_of_heat": 2.5}], "heat_capacity_weighted_anharmonic_linewidth_percent_of_frequency": 4.2, "cubic_forces_at_classical_thermal_displacements_percent_of_harmonic": 19, "four_phonon_percent_of_heat_carrying_phonons_scattering": 14, "tunnelling_percent_of_conductivity": 33}, "ground_state": {"method": "r²SCAN", "program": "our DFT code", "energy_above_hull_meV_per_atom": 0, "magnetic_order_without_4f_moments": "none"}, "notes_on_the_results": {"notes": ["The conductivity would be 12% higher without four-phonon scattering, and unchanged in the relaxation-time approximation.", "Our own correction for the longest sound waves, which phono3py's mesh samples poorly, gives 11% of the conductivity.", "The grains' walls are taken to scatter every phonon. The conductivity in grains includes 0.76 W/(m K) of tunnelling, which was calculated again with the walls' scattering added to the modes' widths. The values by axis within one grain include tunnelling.", "Tunnelling isn't calculated again for the mean values without four-phonon scattering and with one isotope of each element, but is held at 0.75 W/(m K).", "By the fitted force constants, the lowest optical mode at Γ is 92 cm⁻¹, with 57% of its kinetic energy on Pr, 26% on O (13% on O5) and 16% on Ge; and the lowest mode of the waves that double the cell, at A, is 62 cm⁻¹, moving the atoms mostly perpendicular to c, with 54% of its kinetic energy on Pr, 23% on O and 21% on Ge. A mode can be low because its atoms are heavy, so these shares needn't show which atom is held most loosely.", "At 600 K its phonons are strongly damped. Heat then also shifts their frequencies, which is left out, and can change the value by a third or more.", "A separate calculation of its harmonic spectrum, by frozen waves, found no imaginary mode at its own wavevectors."]}, "run_times": {"this_property": ["Drawing of randomly displaced supercells: 3 s on 4 vCPUs (AMD EPYC).", "Our DFT code, r²SCAN single point, 78 runs: from 11 s (120 atoms, 2 k-points) to 34 s (120 atoms, 2×2×2 k-mesh) on 16 vCPUs, summing to 21 min.", "Our DFT code, r²SCAN single point, 18 runs: from 16 s (72 atoms, 2 k-points) to 34 s (72 atoms, 4 k-points) on 4 vCPUs (AMD EPYC), summing to 7.6 min.", "Our DFT code, r²SCAN DFPT permittivity and Born charges with their ground state (24 atoms, 4×4×4 k-mesh): 3.2 min on 16 vCPUs (AMD EPYC).", "phono3py and FourPhonon, phonon Boltzmann transport with three-phonon scattering and randomly sampled four-phonon processes, after a fit of force constants to given forces (24 atoms, 343 three-phonon q-points): 10 min on 16 vCPUs (AMD EPYC).", "Together these used 9.7 vCPU-hours."]}}